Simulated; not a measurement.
{"conductor": "NiSi (MnP type)", "space_group": "Pnma", "boundary": "(110) twin boundary", "disorientation_deg": 67, "guest": "Zn in place of Si", "series": ["The resistance that guests add to the (110) twin boundary of NiSi (MnP type)", "The resistance that Zn adds to conductors' grain boundaries"], "method": "Landauer transmission at zero bias between two semi-infinite perfect crystals, from plane-wave PAW DFT in our DFT code, in r²SCAN, PBEsol and LAK (the meta-GGA of Lebeda, Aschebrock and Kümmel), all on one structure. The junction's potential comes from a slab of 138 atoms, with about 15 Å or more of each crystal, k-points that span 38 Å or more, a Gaussian smearing of 0.1 eV and no search for lower electronic states. Each crystal's potential comes from a bulk run of its own. The plane waves fade out smoothly around 480 eV in r²SCAN, 360 eV in PBEsol and 570 eV in LAK. The conductance per area, G, is averaged over the electrons' energies at 300 K, with the atoms at rest, and is summed over 1,168 inequivalent k-points in r²SCAN, which the program refined. With G₁ and G₂ the perfect crystals' ballistic conductances, the specific resistance is 1/G − (1/G₁ + 1/G₂)/2, a formula that takes the arriving electrons' directions to be randomised. 1 fΩ m² is 10⁻¹⁵ Ω m². Those sizes and methods are of the cell with 2.94 guests per nm². The clean boundary has the same cutoffs, in its own repeat.", "structure_found_by": "The clean boundary is flat, ordered and at 0 K. 999 trials on interatomic potentials, ranked by the learned potential PET-MAD, proposed its forms, at the crystal's own composition. r²SCAN relaxed the best in a periodic bicrystal, whose boundaries are about 13 Å apart, and this is the lowest that ended soundly, or the simplest that ties with it. It was then set between two perfect crystals at r²SCAN's lattice, which were held at the offset of that bicrystal's grains, and r²SCAN relaxed the 18 Å between them again, in a slab with about 7 Å or more of each. At 1.47 guests per nm², a learned potential proposed the guest's sites, r²SCAN relaxed 5 of them, and the lowest sound one was taken. Each denser cell starts from that site in a smaller repeat, with no new search, so it needn't be the lowest form at its coverage, and whether it would form wasn't calculated. Every cell was relaxed as a bicrystal with guests at one of its two boundaries, whose grains could part and slide, and then between perfect crystals as the clean one was. The guests are an ordered array, and not a random one. The dilute guest had no moment over 0.1 μB, so no cell has spin.", "tests": "On 15 ordered grain boundaries in 11 conductors, 25 Å of each crystal in the slab changed the resistance by at most 0.5%. Relaxing a region about 10 Å thicker around each of those boundaries changed its resistance by at most 2%. As a second code, SIESTA with TBtrans repeated 200 of our smaller ordered boundaries in PBEsol, on the same structures and by the same formula. Of those, 95 had a guest, and 183 were drawn at random. It gave no result on 2 more. Our DFT code's whole resistance differed from SIESTA's by a median 1.3%, and by at most 20%. In seven null tests, in which the guest was the host's own atom in a shaken supercell, the resistance came within 1.5% of the clean boundary's, and our margin for a real change is twice that. Without the refined run, what the guests add in the main method moved by a median 0.2% of the clean boundary's resistance, and by at most 3%, in 51 cells of 19 cases. A null test at copper's coherent twin was then 3.6% off, so without that run the margin is 7% at a boundary that reflects under a tenth.", "lab_check": "We found no usable measurement of what a known amount of an impurity adds to a boundary's resistance. On elemental metals' clean boundaries this method missed its lab check, as in earlier studies, since real polycrystals resisted up to several times as much.", "the_dilute_site": {"about": "In r²SCAN, PBEsol and RPBE, on r²SCAN's structures, scaled to each method's lattice, at a fixed length and at 0 K. A negative energy favours the boundary over the guest's lowest such site in the bulk. In 20 tests, twice the area moved such an energy by about 0.04 eV on average (3 to 6% of the mean size), and by 0.2 eV at most. The lab check above isn't of these energies.", "sort": "in place of Si", "distance_from_the_boundary's_plane_A": 0.43, "segregation_energy_eV": {"r²SCAN": -0.35, "PBEsol": -0.34, "RPBE": -0.32}}, "by_coverage": [{"guests_per_nm2": 1.47, "guests'_spacing_along_their_rows_and_between_those_A": [8.3, 8.2], "doubts": ["Some of these results are doubtful; see the notes after them."], "results": {"r²SCAN": {"specific_resistance_fOhm_m2": 1.22, "conductance_per_fOhm_m2": 0.3485, "perfect_crystal's_ballistic_conductance_per_fOhm_m2": 0.605, "percent_of_channels_reflected": 42.4, "program's_estimate_of_the_k_sum's_error_in_the_conductance_percent": 0.6}, "PBEsol": {"specific_resistance_fOhm_m2": 1.18, "conductance_per_fOhm_m2": 0.3568, "perfect_crystal's_ballistic_conductance_per_fOhm_m2": 0.617, "percent_of_channels_reflected": 42.2, "program's_estimate_of_the_k_sum's_error_in_the_conductance_percent": 0.6}, "LAK": {"specific_resistance_fOhm_m2": 1.24, "conductance_per_fOhm_m2": 0.3437, "perfect_crystal's_ballistic_conductance_per_fOhm_m2": 0.599, "percent_of_channels_reflected": 42.6, "program's_estimate_of_the_k_sum's_error_in_the_conductance_percent": 0.5}}, "clean_boundary's_specific_resistance_fOhm_m2": {"r²SCAN": 1.17, "PBEsol": 1.15, "LAK": 1.19}, "added_resistance_fOhm_m2": {"r²SCAN": 0.05, "PBEsol": 0.03, "LAK": 0.05}, "added_as_percent_of_the_clean": {"r²SCAN": 4, "PBEsol": 3, "LAK": 4}, "agreement": "The change is within our margin of 3% in some of the methods.", "in_r²SCAN": {"guest's_neighbours_within_1.25_times_its_shortest_bonds_A": {"Ni": [2.4, 2.43, 2.44, 2.45, 2.51, 2.67, 2.7], "Si": [2.49, 2.57, 2.66]}, "widening_over_the_clean_boundary_A": -0.01, "grains'_slide_from_the_start_A": 0.02, "largest_change_in_a_distance_under_3.5_A_from_the_start_A": 0.02, "guest's_Bader_charge_e": 0.32}, "notes_on_the_results": {"doubts": ["In r²SCAN and PBEsol and LAK this cell or the clean one lacks the second, refined self-consistent run, so their difference is less sure."]}}, {"guests_per_nm2": 2.94, "guests'_spacing_along_their_rows_and_between_those_A": [5.6, 6.1], "doubts": ["Some of these results are doubtful; see the notes after them."], "results": {"r²SCAN": {"specific_resistance_fOhm_m2": 1.38, "conductance_per_fOhm_m2": 0.33, "perfect_crystal's_ballistic_conductance_per_fOhm_m2": 0.605, "percent_of_channels_reflected": 45.5, "program's_estimate_of_the_k_sum's_error_in_the_conductance_percent": 0.6}, "PBEsol": {"specific_resistance_fOhm_m2": 1.32, "conductance_per_fOhm_m2": 0.3395, "perfect_crystal's_ballistic_conductance_per_fOhm_m2": 0.617, "percent_of_channels_reflected": 44.9, "program's_estimate_of_the_k_sum's_error_in_the_conductance_percent": 0.6}, "LAK": {"specific_resistance_fOhm_m2": 1.42, "conductance_per_fOhm_m2": 0.3234, "perfect_crystal's_ballistic_conductance_per_fOhm_m2": 0.599, "percent_of_channels_reflected": 46.0, "program's_estimate_of_the_k_sum's_error_in_the_conductance_percent": 0.6}}, "clean_boundary's_specific_resistance_fOhm_m2": {"r²SCAN": 1.17, "PBEsol": 1.15, "LAK": 1.19}, "added_resistance_fOhm_m2": {"r²SCAN": 0.21, "PBEsol": 0.18, "LAK": 0.24}, "added_as_percent_of_the_clean": {"r²SCAN": 18, "PBEsol": 15, "LAK": 20}, "agreement": "All 3 methods with a value have it raise the resistance, by 15% to 20%.", "in_r²SCAN": {"guest's_neighbours_within_1.25_times_its_shortest_bonds_A": {"Ni": [2.4, 2.42, 2.44, 2.45, 2.51, 2.67, 2.71], "Si": [2.49, 2.56, 2.67]}, "widening_over_the_clean_boundary_A": -0.02, "grains'_slide_from_the_start_A": 0.03, "largest_change_in_a_distance_under_3.5_A_from_the_start_A": 0.08, "guest's_Bader_charge_e": 0.33}, "notes_on_the_results": {"doubts": ["In r²SCAN and PBEsol and LAK this cell or the clean one lacks the second, refined self-consistent run, so their difference is less sure."]}}], "the_boundary": {"about": "In r²SCAN, for the clean boundary in the periodic bicrystal. A bond joins unlike atoms within 2.94 Å. An atom is disturbed if its neighbours lie, as a root mean square, over a tenth of the shortest bond from their places in either grain.", "lattice_constants_A": [5.111, 3.345, 5.569], "energy_J_m2": 0.647, "excess_volume_A3_per_A2": -0.05, "repeat's_area_A2": 34.0, "the_boundary's_plane_is": "a glide plane", "disturbed_atoms_per_nm2": 35.3, "net_bonds_missing_per_nm2": 0.0, "shortest_distances_A": {"bicrystal": {"Ni–Ni": 2.6, "Ni–Si": 2.25, "Si–Si": 2.5}, "bulk": {"Ni–Ni": 2.64, "Ni–Si": 2.26, "Si–Si": 2.65}}}, "structure_at_2.94_guests_per_nm2": {"guest's_place_among_the_atoms_between_counted_from_0": 24, "repeat_in_the_plane_A": [[5.5689, 0.0, 0.0], [0.0, 6.1081, 0.0]], "lower_crystal": {"fills_the_heights_below_A": 3.462, "vectors_A": [[5.5689, 0.0, 0.0], [0.0, 6.1081, 0.0], [0.0, -1.8314, 2.7987]], "atoms_A": [["Ni", 8.01, 5.073, 5.582], ["Ni", 5.225, 6.23, 8.338], ["Ni", 5.906, 8.369, 9.738], ["Ni", 8.69, 7.212, 6.982], ["Si", 4.638, 5.805, 6.061], ["Si", 7.422, 5.498, 7.859], ["Si", 9.278, 7.637, 9.259], ["Si", 6.494, 7.944, 7.461]]}, "atoms_between_A": [["Si", 3.712, 5.199, 3.666], ["Ni", 0.34, 5.929, 4.14], ["Ni", 3.128, 2.946, 4.174], ["Si", 0.932, 3.678, 4.662], ["Si", 1.86, 1.23, 5.056], ["Ni", 5.228, 1.968, 5.527], ["Ni", 2.441, 5.084, 5.59], ["Si", 4.641, 5.814, 6.061], ["Si", 3.723, 3.376, 6.455], ["Ni", 0.336, 4.099, 6.949], ["Ni", 3.126, 1.121, 6.983], ["Si", 0.935, 1.856, 7.441], ["Si", 1.819, 5.535, 7.85], ["Ni", 5.225, 0.16, 8.323], ["Ni", 2.45, 3.274, 8.353], ["Si", 4.657, 4.046, 8.917], ["Si", 3.703, 1.57, 9.259], ["Ni", 0.334, 2.308, 9.668], ["Ni", 3.111, 5.463, 9.686], ["Si", 0.898, 6.117, 10.305], ["Si", 1.905, 3.767, 10.593], ["Ni", 2.369, 1.548, 11.129], ["Ni", 5.335, 4.281, 11.232], ["Si", 4.534, 2.145, 11.585], ["Zn", 3.749, 5.871, 12.077], ["Ni", 0.408, 0.658, 12.534], ["Ni", 3.093, 3.592, 12.555], ["Si", 0.971, 2.845, 12.919], ["Si", 1.773, 5.236, 13.457], ["Ni", 5.213, 4.524, 13.862], ["Ni", 2.478, 1.348, 13.874], ["Si", 4.665, 0.685, 14.409], ["Si", 3.71, 3.077, 14.769], ["Ni", 0.36, 2.393, 15.259], ["Ni", 3.143, 5.371, 15.336], ["Si", 0.927, 4.63, 15.778], ["Si", 1.881, 0.989, 16.139], ["Ni", 5.248, 0.24, 16.671], ["Ni", 2.456, 3.228, 16.712], ["Si", 4.642, 2.496, 17.161], ["Si", 3.737, 4.929, 17.585], ["Ni", 0.358, 4.195, 18.048], ["Ni", 3.142, 1.068, 18.084], ["Si", 0.955, 0.343, 18.575], ["Si", 1.875, 2.784, 18.971], ["Ni", 5.246, 2.051, 19.436], ["Ni", 2.463, 5.047, 19.5], ["Si", 4.664, 4.308, 19.975], ["Si", 3.736, 0.648, 20.369], ["Ni", 0.362, 6.026, 20.855], ["Ni", 3.144, 2.899, 20.889], ["Si", 0.946, 2.17, 21.364]], "upper_crystal": {"fills_the_heights_above_A": 21.568, "vectors_A": [[-5.5689, 0.0, 0.0], [0.0, -6.1081, 0.0], [0.0, 1.8314, 2.7987]], "atoms_A": [["Ni", 3.14, 5.339, 15.293], ["Ni", 5.924, 4.182, 18.048], ["Ni", 5.244, 2.044, 19.448], ["Ni", 2.46, 3.201, 16.692], ["Si", 6.512, 4.607, 15.771], ["Si", 3.728, 4.914, 17.569], ["Si", 1.872, 2.776, 18.969], ["Si", 4.656, 2.469, 17.171]]}}, "run_times": ["r²SCAN relaxation between two leads, in our DFT code (92 atoms): 12 s on one H200.", "r²SCAN relaxation of a bicrystal and its third vector, in our DFT code (144 atoms): 103 s on 32 vCPUs (AMD EPYC).", "r²SCAN relaxation of a bicrystal and its third vector, in our DFT code (144 atoms): 18 s on one H200.", "r²SCAN relaxation between two leads, in our DFT code, 2 runs (92 to 184 atoms): 179 to 200 s each on 32 vCPUs (AMD EPYC 9755, Intel Xeon).", "r²SCAN transmission in our DFT code, 2 runs (138 to 276 atoms): 1,313 to 8,768 s each on 32 vCPUs (AMD EPYC, Intel Xeon).", "PBEsol transmission in our DFT code, 2 runs (138 to 276 atoms): 1,944 to 7,883 s each on 32 vCPUs (Intel Xeon).", "LAK transmission in our DFT code, in which at least one calculation stopped for want of memory (276 atoms): 1,244 s on 32 vCPUs (AMD EPYC 9755).", "LAK transmission in our DFT code, 2 runs (138 to 276 atoms): 218 to 983 s each on one H100.", "LAK transmission in our DFT code (138 atoms): 4,557 s on 32 vCPUs (Intel Xeon).", "r²SCAN relaxation of a bicrystal and its third vector, in our DFT code, 2 runs (72 atoms): 42 to 162 s each on 16 vCPUs (AMD EPYC, Intel Xeon 6975P-C).", "r²SCAN transmission in our DFT code (138 atoms): 148 s on one H100.", "PBEsol transmission in our DFT code (138 atoms): 147 s on one H100."]}